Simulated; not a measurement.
{"formula": "Sr5Pt2In", "space_group": "I4/mcm", "property": "electric field gradients and quadrupole couplings", "method": {"name": "r²SCAN", "program": "dft", "known_error": "These runs use's own PAW data, which differ from the ground state's."}, "notes": ["The gradients are for atoms at rest. Vzz is the tensor's principal value of largest size. A coupling is the size of eQVzz/h, for the isotope's tabulated quadrupole moment Q (Stone, IAEA, INDC(NDS)-0833, 2021). A site's number counts its element's sites in the structure's order.", "Spin–orbit coupling is left out, which can move the gradients at and beside Pt and In. In our tests it moved some heavy elements' by next to nothing, and Bi's in Bi₂Se₃ by over half.", "We haven't compared a gradient at Pt with measurement, so the known error doesn't cover it."], "caution": "Some of these results are doubtful; see the notes after them.", "values": {"sites": {"Sr1": {"Vzz_1e21_V_per_m2": 3.14, "asymmetry": 0.0, "isotope": "87Sr", "quadrupole_coupling_size_MHz": 23.2, "highest_NQR_line_MHz": 3.86}, "Sr2": {"Vzz_1e21_V_per_m2": 2.03, "asymmetry": 0.33, "isotope": "87Sr", "quadrupole_coupling_size_MHz": 14.9, "highest_NQR_line_MHz": 2.47}, "Pt": {"Vzz_1e21_V_per_m2": -18.0, "asymmetry": 0.07, "Vzz_axis": "at right angles to c (towards a neighbouring Pt)"}, "In": {"Vzz_1e21_V_per_m2": -0.03}}}, "structure": {"cell": {"a": 8.291, "c": 15.376}, "sites": [["Sr", "4c", 0, 0, 0], ["Sr", "16l", 0.1709, 0.6709, 0.1336], ["Pt", "8h", 0.3789, 0.8789, 0], ["In", "4a", 0, 0, 0.25]], "relaxed_in": "r²SCAN", "starting_structure": "a guess, made by putting other elements into another crystal's structure, and relaxing or resizing it with learned potentials"}, "ground_state": {"method": "r²SCAN", "program": "dft", "energy_above_hull_meV_per_atom": 0, "magnetic_order": "none"}, "notes_on_the_results": {"notes": ["Among the atoms of Pt, Vzz lies along 2 different directions.", "By Löwdin's projections in the DFT code, Pt's d orbitals hold 9.22 electrons, and dxy + dx²−y² − (dxz + dyz)/2 − dz² is +0.03, with z along the axis of Vzz. These counts move charge from anions to cations, so they compare only between sites with like neighbours, and to about 0.03 electron. A positive imbalance makes Vzz more positive, but uneven p orbitals, which aren't counted, often outweigh it.", "The gradient at Pt is what is left of large parts that cancel.", "At Sr1, Sr2 and In, a coarser mesh of k-points may change the gradient by up to a quarter, or by 0.04 × 10²¹ V/m² where it is small.", "At In the asymmetry comes out as 0.00, and 115In's coupling and highest NQR line as 0.533 and 0.089 MHz. Only Vzz is given as a value, and it shows only that the gradient is near zero, since in a metal so small a one may be mostly the k-mesh's noise."]}, "run_times": {"this_property": ["r²SCAN single point with electric field gradients (16 atoms, 432 k-points): 1.9 min on 4 vCPUs (Intel Xeon).", "r²SCAN single point with electric field gradients on a coarser k-mesh as a check (16 atoms, 200 k-points): 40 s on 4 vCPUs (Intel Xeon).", "r²SCAN single point (16 atoms, 200 k-points): 13 s on 16 vCPUs (AMD EPYC).", "Together these used 14 vCPU-minutes."]}}